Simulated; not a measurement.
{"formula": "VNiPd", "space_group": "Pmmn", "property": "electric field gradients and quadrupole couplings", "method": {"name": "r²SCAN", "program": "our DFT code", "known_error": "In our tests on 74 crystals, none a known magnet or with a U, 83 quadrupole couplings lay typically 10% from the measured ones, but small ones can be far off, and in four salts with nearly degenerate d orbitals Fe's Mössbauer splittings were mostly 1.6 to 3 times too large."}, "notes": ["The gradients are for atoms at rest. Vzz is the tensor's principal value of largest size. A coupling is the size of eQVzz/h, for the isotope's tabulated quadrupole moment Q (Stone, IAEA, INDC(NDS)-0833, 2021).", "The gradient at Pd is what is left of large parts that cancel. In our repeats of gradients over 0.3 × 10²¹ V/m² that passed our other checks, our DFT code's and VASP's sizes differed by over a quarter at 3 of 36 sites of Pd and 12 of 55 of Pt.", "The gradient at Ni is less sure than the known error says. In our repeats of gradients over 0.3 × 10²¹ V/m² that passed our other checks, our DFT code's and VASP's sizes differed by over a quarter at 17 of 48 sites of Ni and 12 of 44 of Ir, against 4% of all others."], "caution": "Some of these results are doubtful; see the notes after them.", "values": {"sites": {"V": {"Vzz_1e21_V_per_m2": -1.29, "asymmetry": 0.85, "Vzz_axis": "along b", "isotope": "51V", "quadrupole_coupling_size_MHz": 1.62, "highest_NQR_line_MHz": 0.321}, "Ni": {"Vzz_1e21_V_per_m2": -2.19, "asymmetry": 0.91, "isotope": "61Ni", "quadrupole_coupling_size_MHz": 8.56, "highest_NQR_line_MHz": 4.83}, "Pd": {"Vzz_1e21_V_per_m2": 7.88, "asymmetry": 0.3, "isotope": "105Pd", "quadrupole_coupling_size_MHz": 126, "highest_NQR_line_MHz": 37.1}}}, "structure": {"origin_choice": 2, "cell": {"a": 2.697, "b": 3.523, "c": 8.069}, "sites": [["V", "2a", 0.25, 0.25, 0.2257], ["Ni", "2a", 0.25, 0.25, 0.9278], ["Pd", "2a", 0.25, 0.25, 0.6036]], "relaxed_in": "r²SCAN", "starting_structure": "a calculated one from the Open Quantum Materials Database"}, "ground_state": {"method": "r²SCAN", "program": "our DFT code", "energy_above_hull_meV_per_atom": 37, "magnetic_order": "antiferromagnetic"}, "notes_on_the_results": {"notes": ["By Löwdin's projections, V's d orbitals hold 3.90 electrons, and dxy + dx²−y² − (dxz + dyz)/2 − dz² is +0.04, with z along the axis of Vzz. These counts move charge from anions to cations, so they compare only between sites with like neighbours, and to about 0.03 electron. A positive imbalance makes Vzz more positive, but uneven p orbitals, which aren't counted, often outweigh it.", "At Ni and Pd, a coarser mesh of k-points may change the gradient by up to a quarter, or by 0.04 × 10²¹ V/m² where it is small.", "The gradients are those of the magnetic state, whose order, uneven filling of the orbitals or slight distortion can give a site a gradient or an asymmetry that the structure's symmetry forbids. Where it makes a site's atoms differ, the largest is given. Vzz runs from −1.29 to −1.14 at V and from −2.19 to −1.97 at Ni. An NQR line leaves out the hyperfine field of that order, which would split it.", "Where the asymmetry is near 1, Vzz's sign and axis say little.", "The remaining notes are on the crystal's structure and ground state.", "Only some starts reach its moments, and DFT often gives such a metal moments that the real one lacks, so this one's may not be real.", "In its magnetic order, a distortion shifts atoms by up to 0.01 Å, which is averaged out in the structure that is given."]}, "run_times": {"this_property": ["Our DFT code, r²SCAN single point with electric field gradients (24 atoms, 648 k-points, spin-polarised): 3.7 min on 32 vCPUs (Intel Xeon).", "Our DFT code, r²SCAN single point with electric field gradients (24 atoms, 288 k-points, spin-polarised): 2.8 min on 16 vCPUs (Intel Xeon).", "Our DFT code, r²SCAN single point (24 atoms, 384 k-points, spin-polarised): 7.5 min on 16 vCPUs (Intel Xeon).", "Together these used 4.7 vCPU-hours."]}}